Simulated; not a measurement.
{"formula": "Sr3CaHf4O12", "space_group": "Pm", "property": "point defect", "of": {"defect": "Fe on Hf's site", "site": ["Hf", "2c", 0.4928, 0.2525, 0.9738]}, "method": {"name": "HSE06 supercell at one k-point, with the atoms held where r²SCAN left them after a search in PBEsol, and corrected for its size", "program": "VASP 6.6.1, with our DFT code for the band gap and the permittivities, and pydefect 0.10.1 for the correction", "known_error": "Twelve levels of V to Ni in five semiconductors, none an oxide or halide, lay 0.2 eV too near the valence band on average and up to 0.75."}, "notes": ["Only the nearest neighbours are listed, so longer bonds may be left out.", "The remaining notes are on the crystal's structure and ground state.", "The gap in r²SCAN is typically 20 to 30% too narrow, by our tests."], "caution": "Some of these results are doubtful; see the notes after them.", "values": {"host_band_gap_eV": 5.91, "stable_charges": [2, 1, 0, -1, -2], "transition_levels": [{"charges": "+2/+1", "above_valence_band_eV": 0.23, "below_conduction_band_eV": 5.68}, {"charges": "+1/0", "above_valence_band_eV": 1.08, "below_conduction_band_eV": 4.82}, {"charges": "0/-1", "above_valence_band_eV": 1.15, "below_conduction_band_eV": 4.75}, {"charges": "-1/-2", "above_valence_band_eV": 3.81, "below_conduction_band_eV": 2.1}]}, "structure": {"cell": {"a": 5.718, "b": 8.121, "c": 5.782, "beta": 90.16}, "sites": [["Sr", "1a", 0, 0, 0], ["Sr", "1a", 0.4846, 0, 0.507], ["Sr", "1b", 0.4981, 0.5, 0.4436], ["Ca", "1b", 0.9856, 0.5, 0.9306], ["Hf", "2c", 0.4928, 0.2525, 0.9738], ["Hf", "2c", 0.9938, 0.2519, 0.4712], ["O", "1a", 0.5635, 0, 0.9655], ["O", "1a", 0.9202, 0, 0.4485], ["O", "1b", 0.0655, 0.5, 0.5124], ["O", "1b", 0.3994, 0.5, 0.9856], ["O", "2c", 0.2092, 0.2093, 0.757], ["O", "2c", 0.2846, 0.2158, 0.2631], ["O", "2c", 0.7085, 0.2872, 0.6882], ["O", "2c", 0.7877, 0.3009, 0.1794]], "relaxed_in": "r²SCAN", "starting_structure": "a calculated one from the Materials Project"}, "ground_state": {"method": "r²SCAN", "program": "our DFT code", "energy_above_hull_meV_per_atom": 8, "magnetic_order": "none"}, "notes_on_the_results": {"notes": ["Charges from +2 to −4 were calculated, in a supercell of 80 atoms whose images lie 11.4 Å apart. There, at one mean-value k-point, away from Γ, VASP relaxed 37 defect structures with PBEsol, and then, with r²SCAN, the best at each charge that the defect held. A relaxation stops, often at its first step in the second functional, once it is predicted to gain under 4 meV more in the first or 8 meV in the second, and that gain is counted. One that runs out of steps may have up to 50 meV left. The size correction (after Kumagai and Oba) uses a static permittivity of 26 to 33 by axis. Of two sites it is on the one that is lowest at a charge of −2, by 0.01 eV in PBEsol. Its other charges were started only there, and on another site its levels may differ.", "VASP then ran HSE06 on six of the defect's structures and on the perfect cell, with the atoms held. Those are the states that were stable in r²SCAN or might become so, with any other spin that lay lowest in PBEsol but that neither of the two could hold, and the hybrid hasn't tested any other charge. The valence-band top is the perfect cell's highest level, moved by r²SCAN's step from its k-point to the true top, and the gap of 5.9 eV is HSE06's by our DFT code. These values leave out spin–orbit coupling, which narrows the ground state's gap by 0.09 eV.", "As the Fermi level rises through the gap, the defect's charge goes from +2 to +1, then 0, then −1, then −2. (+2/+1) lies 0.23 eV above the valence-band top and 5.68 eV below the conduction-band bottom. (+1/0) lies 1.08 eV above the valence-band top and 4.82 eV below the conduction-band bottom. (0/−1) lies 1.15 eV above the valence-band top and 4.75 eV below the conduction-band bottom. (−1/−2) lies 3.81 eV above the valence-band top and 2.10 eV below the conduction-band bottom.", "Counting from the valence-band top, the study from r²SCAN's energies, in the same gap, has (+1/0) at 1.81 eV; (0/−1) at 1.89 eV; (−1/−2) at 4.15 eV.", "At a charge of −2, with four unpaired electrons and 93% of the atoms' spin on one Fe, it has 6 O at 2.11 to 2.17 Å, where Hf had 6 O at 2.08 Å. At a charge of −1, with five unpaired electrons and 86% of the atoms' spin on one Fe, it has 6 O at 2.05 to 2.09 Å, where Hf had 6 O at 2.08 Å. At a charge of 0, with four unpaired electrons and 91% of the atoms' spin on one Fe, it has 6 O at 1.87 to 2.15 Å, where Hf had 6 O at 2.08 Å. At a charge of +1, with three unpaired electrons and 92% of the atoms' spin on one Fe, it has 6 O at 1.89 to 1.96 Å, where Hf had 6 O at 2.08 Å. At a charge of +2, with four unpaired electrons and 73% of the atoms' spin on one Fe, it has 6 O at 1.88 to 1.92 Å, where Hf had 6 O at 2.08 Å.", "At a charge of +2, HSE06 leaves a force of 1.1 eV/Å, net of any in the perfect cell, on an atom, so that state might gain up to some tenths of an eV by relaxing.", "Where Fe has a partly filled d or f shell, its levels are less sure, since its structures and spins come from semilocal functionals, and a hybrid too can misplace such a shell. That near the valence-band top, and at so high a charge, (+2/+1) may not lie in the gap at all, given the error of the correction for the cell's size.", "The charge 0 is stable by only 0.03 eV, which is within this method's error, so it may not be stable at all. The study in r²SCAN doesn't count a charge of +2, since a carrier is too loosely held there. By that study one hole traps itself in the perfect crystal, and gains 0.63 eV. So the last hole may belong or pass to the host, and that charge may not be stable. HSE06 often makes so wide a gap too narrow, by a few tenths of an eV or, in the widest, by over 2 eV, so levels may lie further from one edge or both than is given, and one just inside the true gap may be missed."]}, "run_times": {"this_property": ["Our DFT code, r²SCAN single point (20 atoms, 36 k-points): 29 s on 4 vCPUs (Intel Xeon).", "Our DFT code, HSE06 single point with band energies (20 atoms, 24 k-points, bands at 1 k-point): 89 s on 16 vCPUs (Intel Xeon).", "Our DFT code, r²SCAN single point with band energies (20 atoms, 64 k-points, bands at 4 k-points): 43 s on 4 vCPUs (Intel Xeon).", "Our DFT code, r²SCAN DFPT Γ-point phonons, permittivity and Born charges with their ground state (20 atoms, 36 k-points, further k-points of its own for the field's response): 1.8 min on 16 vCPUs (Intel Xeon).", "pydefect, finite-size charge corrections, 42 runs: 1 to 4 s each on 4 vCPUs, summing to 1.7 min.", "Its runs, timed or not, include those on the perfect crystal, and the semilocal search for the defect's structures."]}}